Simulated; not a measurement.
{"formula": "SnAs2Te4", "space_group": "Cmcm", "property": "Bader charges", "method": {"name": "r²SCAN+rVV10, with Bader's analysis of the density", "program": "our DFT code", "known_error": "In our tests on over 100 crystals, our DFT code's and VASP's mean charges of an element differed by 0.01 e in the median, and by about 0.3 e at most, in perchlorates, where our DFT code's match a calculation with all the electrons."}, "notes": ["Sites are numbered by element in the order of the structure's list, and are given only where an element's atoms differ by 0.05 e or more.", "A Bader charge is not an oxidation state: in a salt it's usually smaller, and in an alloy it also counts how the atoms share the space.", "Our own script averages the atoms' charges, and gives any maximum of the density on a bond between two like atoms of a non-metal or metalloid to those atoms.", "Electrons between the atoms, as in an electride, count as an atom's unless the density has a maximum there.", "The values leave out spin–orbit coupling."], "caution": "The crystal's structure or ground state is in some doubt; see the notes after the results.", "structure": {"cell": {"a": 4.14, "b": 13.683, "c": 14.435}, "sites": [["Sn", "4c", 0, 0.0771, 0.25], ["As", "8f", 0, 0.3568, 0.055], ["Te", "4a", 0, 0, 0], ["Te", "4c", 0, 0.4293, 0.25], ["Te", "8f", 0, 0.271, 0.6174]], "relaxed_in": "r²SCAN+rVV10", "starting_structure": "a calculated one from the Alexandria database"}, "values": {"mean_charges_e": {"Sn": 0.66, "As": 0.2, "Te": -0.26}, "charges_of_unlike_sites_e": {"Te1": -0.3, "Te2": -0.44, "Te3": -0.15}, "mean_basin_volumes_Å3": {"Sn": 27.0, "As": 20.5, "Te": 34.1}}, "ground_state": {"method": "r²SCAN+rVV10", "program": "our DFT code", "energy_above_hull_meV_per_atom": 64, "magnetic_order": "none"}, "notes_on_the_results": {"notes": ["The remaining notes are on the crystal's structure and ground state.", "Another structure of this formula, one built by analogy in space group R-3m, lies 33 meV per atom below the crystal.", "The ground state's bands, in r²SCAN+rVV10, touch or overlap only slightly, and that functional can close a real gap."]}, "run_times": {"this_property": ["Our DFT code, r²SCAN+rVV10 single point with Bader charges (14 atoms, 240 k-points): 17 s on 16 vCPUs (AMD EPYC)."]}}